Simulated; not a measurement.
{"formula": "Fr2SnBi2", "space_group": "Ibam", "property": "Mössbauer parameters", "of": {"nucleus": "119Sn"}, "method": {"name": "r²SCAN+rVV10", "program": "dft", "known_error": "In our tests its isomer shifts missed 27 measured ones by 0.12 mm/s on average, and its splittings were typically a quarter off, and too large for tin(II)."}, "notes": ["The parameters are for atoms at rest. Velocities are for the γ ray of 23.87 keV. The splitting has the sign of eQVzz, for the excited level's tabulated quadrupole moment Q of −132 mb (Stone, IAEA, INDC(NDS)-0833, 2021).", "The isomer shift is against CaSnO₃ or SnO₂, from the density at the nucleus by a straight line that is fitted to the measured shifts of 27 sites. How well it ranks similar crystals hasn't been tested.", "Spin–orbit coupling is left out, which can move the gradients at and beside Sn and Bi. In our tests it moved some heavy elements' by next to nothing, and Bi's in Bi₂Se₃ by over half.", "The remaining notes are on the crystal's structure and ground state.", "Nearly all the compounds of Fr from which the hull is built are copies of like elements' compounds, so a missing competing phase is likelier than usual.", "The ground state's two gaps alone don't show whether spin–orbit coupling has inverted the bands.", "Without spin–orbit coupling, the gap in r²SCAN+rVV10 of a compound of Pb, Bi or Po can be far wider than the real one, as it is in PbTe and Bi₂Te₃.", "With spin–orbit coupling a gap in r²SCAN+rVV10 is usually too narrow, unless the bands are inverted, so it needn't be nearer the real one than the gap without."], "values": {"sites": {"Sn": {"isomer_shift_mm_per_s": 2.02, "quadrupole_splitting_mm_per_s": 0.07, "Vzz_1e21_V_per_m2": -0.81, "asymmetry": 0.73, "Vzz_axis": "along b"}}}, "structure": {"cell": {"a": 8.285, "b": 15.933, "c": 7.635}, "sites": [["Fr", "8j", 0.1693, 0.3599, 0], ["Sn", "4a", 0, 0, 0.25], ["Bi", "8j", 0.1744, 0.1057, 0]], "relaxed_in": "r²SCAN+rVV10", "starting_structure": "a guess, made by putting other elements into another crystal's structure, with its cell estimated from like compounds, by learned potentials and a fit to DFT's volumes"}, "ground_state": {"method": "r²SCAN+rVV10", "program": "dft", "energy_above_hull_meV_per_atom": 2, "magnetic_order": "none"}, "notes_on_the_results": {"notes": ["By Löwdin's projections, Sn's valence shell holds 1.43 s and 2.50 p electrons, of which the p orbital along the axis of Vzz holds 0.85 electrons, and the two across it 0.83 each on average. These counts move charge from anions to cations, so they compare only between sites with like neighbours, and to about 0.03 electron. In our tests an imbalance of under 0.2 electron followed the gradient poorly. In a few test crystals an s electron was worth about +3.6 mm/s of shift, and a p electron −0.4."]}, "run_times": {"this_property": ["r²SCAN+rVV10 single point with electric field gradients (10 atoms, 75 k-points): 29 s on 4 vCPUs (AMD EPYC).", "r²SCAN+rVV10 single point (10 atoms, 75 k-points): 80 s on 4 vCPUs (Intel Xeon).", "Together these used 7.3 vCPU-minutes."]}}